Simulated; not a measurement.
{"formula": "Na2CaCdF6", "space_group": "P2_1/c", "property": "Bader charges", "method": {"name": "r²SCAN, with Bader's analysis of the density", "program": "our DFT code", "known_error": "In our tests on over 100 crystals, our DFT code's and VASP's mean charges of an element differed by 0.01 e in the median, and by about 0.3 e at most, in perchlorates, where our DFT code's match a calculation with all the electrons."}, "notes": ["A Bader charge is not an oxidation state: in a salt it's usually smaller, and in an alloy it also counts how the atoms share the space.", "Our own script averages the atoms' charges, and gives any maximum of the density on a bond between two like atoms of a non-metal or metalloid to those atoms.", "The remaining notes are on the crystal's structure and ground state.", "The gap of a halide in r²SCAN is typically 25 to 35% too narrow, by our tests."], "structure": {"cell": {"a": 5.718, "b": 5.945, "c": 10.034, "beta": 124.42}, "sites": [["Na", "4e", 0.2623, 0.0557, 0.7517], ["Ca", "2a", 0, 0, 0], ["Cd", "2d", 0.5, 0, 0.5], ["F", "4e", 0.1138, 0.0803, 0.2505], ["F", "4e", 0.2546, 0.6841, 0.0738], ["F", "4e", 0.3931, 0.1843, 0.0708]], "relaxed_in": "r²SCAN", "starting_structure": "a calculated one from the Alexandria database"}, "values": {"mean_charges_e": {"Na": 0.91, "Ca": 1.67, "Cd": 1.49, "F": -0.83}, "mean_basin_volumes_Å3": {"Na": 8.7, "Ca": 11.5, "Cd": 14.3, "F": 16.3}}, "ground_state": {"method": "r²SCAN", "program": "our DFT code", "energy_above_hull_meV_per_atom": 49, "magnetic_order": "none"}, "run_times": {"this_property": ["Our DFT code, r²SCAN single point with Bader charges (20 atoms, 150 k-points): 12 s on 16 vCPUs (Intel Xeon)."]}}